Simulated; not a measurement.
{"formula": "Tl2MgPaSe4", "space_group": "P2/m", "property": "Bader charges", "method": {"name": "r²SCAN+rVV10, with Bader's analysis of the density", "program": "our DFT code", "known_error": "In our tests on over 100 crystals, our DFT code's and VASP's mean charges of an element differed by 0.01 e in the median, and by about 0.3 e at most, in perchlorates, where our DFT code's match a calculation with all the electrons."}, "notes": ["Sites are numbered by element in the order of the structure's list, and are given only where an element's atoms differ by 0.05 e or more.", "A Bader charge is not an oxidation state: in a salt it's usually smaller, and in an alloy it also counts how the atoms share the space.", "Our own script averages the atoms' charges, and gives any maximum of the density on a bond between two like atoms of a non-metal or metalloid to those atoms.", "The remaining notes are on the crystal's structure and ground state.", "A partly filled 5f shell has several states in r²SCAN, and a calculation can end in one that is up to 0.1 eV per atom above the lowest, with another gap and another ranking of the magnetic orders.", "r²SCAN+rVV10 can choose the wrong magnetic order, or give one to a crystal that really has none."], "caution": "The crystal's structure or ground state is in some doubt; see the notes after the results.", "values": {"mean_charges_e": {"Tl": 0.56, "Mg": 1.68, "Pa": 2.08, "Se": -1.22}, "charges_of_unlike_sites_e": {"Se1": -1.26, "Se2": -1.17}, "mean_basin_volumes_Å3": {"Tl": 30.5, "Mg": 6.5, "Pa": 21.3, "Se": 33.8}}, "structure": {"cell": {"a": 6.977, "b": 4.149, "c": 8.097, "beta": 107.41}, "sites": [["Tl", "1a", 0, 0, 0], ["Tl", "1e", 0.5, 0.5, 0], ["Mg", "1f", 0, 0.5, 0.5], ["Pa", "1g", 0.5, 0, 0.5], ["Se", "2m", 0.227, 0, 0.6971], ["Se", "2n", 0.2592, 0.5, 0.2923]], "relaxed_in": "r²SCAN+rVV10", "starting_structure": "a calculated one from the Alexandria database"}, "ground_state": {"method": "r²SCAN+rVV10", "program": "our DFT code", "energy_above_hull_meV_per_atom": null, "magnetic_order": "antiferromagnetic"}, "notes_on_the_results": {"notes": ["The remaining notes are on the crystal's structure and ground state.", "The ground state's moments on protactinium are the spins alone, without the orbital moments that spin–orbit coupling brings. The real moments on protactinium, and their order, may be quite different, or they may vanish.", "r²SCAN puts the filled 5f levels of protactinium too high and the empty ones too low, so the real gap may be much wider than r²SCAN's. The ground state leaves out spin–orbit coupling, which may narrow or close its gap.", "The f electrons can settle in several states here, and a plain start needn't reach the lowest. So after a first relaxation and search of the magnetic orders, our DFT code searched for it, on coarse settings and with no symmetry imposed. The r²SCAN+rVV10 structure and order were then found again, starting from that search's orbitals, which may have less symmetry than the structure that is given. A lower state may still exist, as in a larger cell. The crystal isn't compared with competing phases, since their orbitals weren't searched in that way. The ground state wasn't run with spin–orbit coupling, since such a run can't be started from chosen orbitals here."]}, "run_times": {"this_property": ["Our DFT code, r²SCAN+rVV10 single point with Bader charges (16 atoms, 96 k-points, spin-polarised): 46 min on 4 vCPUs (Intel Xeon)."]}}